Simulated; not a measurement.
{"material": "amorphous Zr₄₈Si₂₆Hf₁₇La₉ oxide", "nominal_atomic_percent": {"Hf": 5.75, "La": 3.05, "O": 66.16, "Si": 8.8, "Zr": 16.24}, "how_its_cells_were_made": "The learned potential PET-MAD-S 1.6 cooled 6 melts of about 100 atoms (starting temperature 3900 to 4300 K) at 86 to 95 K/ps, with its pressure corrected to DFT's, to 45% of their starting temperature, and then to 300 K in a few ps. VASP, in r²SCAN+rVV10 without spin, then relaxed each glass's atoms and volume at 0 K. Springs kept the hot anions from pairing. So fast a quench leaves more disorder than a real glass has, and the composition may really crystallise or unmix.", "cell": "Number 5 of 6. One cell's values scatter about the glass's.", "atoms_in_the_cell": {"Hf": 6, "La": 4, "O": 68, "Si": 9, "Zr": 16}, "structure": {"method": "A learned potential's quench, last relaxed in r²SCAN+rVV10 by our DFT code.", "cubic_cell_side_angstrom": 10.866, "positions_angstrom": {"Hf": [[8.87, 10.35, 5.83], [2.72, 2.53, 2.85], [4.52, 8.49, 7.04], [10.19, 4.17, 2.05], [2.02, 5.67, 2.72], [7.38, 8.59, 8.57]], "La": [[6.39, 5.44, 7.2], [3.23, 3.43, 10.0], [10.24, 0.25, 2.21], [5.77, 1.22, 1.9]], "O": [[10.3, 8.8, 3.39], [6.0, 2.52, 4.08], [0.75, 10.4, 10.03], [6.2, 7.65, 6.2], [6.0, 6.6, 3.0], [4.0, 6.57, 7.41], [7.13, 3.77, 9.26], [2.32, 7.75, 2.85], [6.19, 3.86, 1.68], [3.62, 4.45, 3.08], [4.8, 7.61, 0.74], [0.13, 9.92, 5.97], [9.02, 4.65, 0.3], [0.93, 4.08, 10.35], [4.46, 9.04, 4.96], [0.69, 1.95, 9.14], [10.22, 2.34, 1.07], [4.54, 10.39, 0.42], [4.3, 0.48, 5.91], [4.63, 4.59, 5.56], [0.61, 2.39, 6.56], [0.4, 5.98, 1.13], [7.16, 6.75, 0.59], [9.77, 0.88, 4.56], [3.82, 2.29, 1.21], [0.52, 5.01, 7.13], [7.34, 10.15, 4.6], [2.99, 1.0, 9.6], [3.25, 3.56, 7.49], [6.41, 0.99, 10.16], [8.2, 1.12, 6.67], [7.82, 9.64, 10.17], [5.79, 7.41, 8.81], [5.96, 9.92, 7.88], [1.58, 10.07, 1.53], [9.56, 3.75, 5.64], [0.41, 8.51, 8.26], [10.86, 6.36, 9.69], [3.73, 9.04, 8.84], [2.28, 6.23, 4.88], [8.83, 3.33, 3.22], [2.82, 2.31, 4.89], [10.7, 7.17, 5.7], [3.99, 0.2, 3.14], [4.99, 5.14, 9.99], [5.46, 8.97, 2.52], [10.42, 8.61, 0.55], [8.32, 7.55, 4.52], [6.62, 3.09, 6.6], [8.8, 1.25, 9.64], [2.31, 8.5, 6.49], [7.74, 8.51, 2.23], [2.34, 5.81, 9.1], [5.13, 1.73, 8.15], [7.34, 4.82, 4.75], [2.16, 10.2, 4.62], [0.17, 5.25, 3.71], [9.18, 6.4, 2.45], [1.71, 10.86, 7.62], [1.36, 3.75, 2.14], [1.06, 1.42, 3.23], [2.32, 8.25, 10.86], [8.77, 8.86, 7.19], [8.02, 0.51, 1.3], [8.58, 7.05, 9.23], [2.72, 5.69, 0.59], [8.66, 5.94, 6.79], [9.47, 3.43, 8.15]], "Si": [[6.21, 7.64, 1.68], [1.51, 0.62, 9.12], [7.86, 0.32, 10.59], [1.03, 9.22, 0.24], [1.14, 9.4, 7.19], [3.77, 10.5, 4.65], [10.53, 3.62, 6.95], [8.99, 7.89, 3.07], [1.29, 5.67, 10.52]], "Zr": [[9.33, 5.69, 4.86], [9.44, 6.83, 0.25], [0.98, 1.04, 5.18], [2.65, 5.31, 6.68], [6.41, 8.43, 4.34], [10.13, 6.9, 7.78], [6.75, 4.8, 0.08], [7.18, 2.05, 8.28], [3.52, 9.17, 1.65], [4.7, 10.81, 9.33], [1.29, 8.11, 4.62], [3.92, 6.97, 9.81], [5.62, 4.6, 3.63], [4.5, 2.52, 6.24], [7.96, 2.66, 4.92], [10.1, 2.96, 10.03]]}}, "density": {"method": "The volume that VASP's r²SCAN+rVV10 gave after the learned potential's quench.", "known_error": "It was 4% from the measured density (root mean square) in 45 oxide glasses and dense films.", "g_per_cm3": 5.73}, "thermal_conductivity": {"method": "Calculated by the harmonic theory of Allen and Feldman, in r²SCAN+rVV10 without spin, by our plane-wave PAW DFT code. That relaxed the cell's atoms again at its volume, to 0.003 eV/Å, and found its force constants by perturbation theory, at 500 eV and Γ. They were interpolated to 4×4×4 wavevectors, with the long-ranged forces of the Born charges. A mode's diffusivity sums its couplings to the others by the heat flux, and we gave that sum's delta function a Gaussian's standard deviation of 1.1 meV, which is four spacings of the lower half of the modes. The modes have Bose–Einstein statistics, and the structure is frozen at every temperature. Anharmonicity, the long free paths of sound waves, any electrons' heat and a film's interfaces are left out.", "known_error": "It usually reads low, and it failed its check on films. For about 55 bulk oxide glasses at room temperature, it gave a median 0.8 of the measured value, and 0.65 to 1.1 for eight in ten. About a quarter of those were measured as diffusivities, which we multiplied by our own heat capacities. For 19 oxide and nitride films the median was 0.8 too, but that range was 0.5 to 1.6, and it predicted the changes between one laboratory's films no better than assuming none. In–Zn and In–Ga–Zn oxides read 0.45 to 0.75, and no oxide of Hf or Zr could be checked. Other temperatures are nearly unchecked, and the cold values can be much lower still, as Si₃N₄'s was at 100 K.", "at_300_k_w_per_m_k": 0.879, "along_x_y_and_z_at_300_k_w_per_m_k": [0.919, 0.803, 0.915], "by_temperature_w_per_m_k": {"100 K": 0.427, "150 K": 0.603, "200 K": 0.728, "250 K": 0.816, "300 K": 0.879, "400 K": 0.958, "500 K": 1.0, "600 K": 1.03}}, "dielectric_response": {"method": "Perturbation theory in r²SCAN+rVV10 by our DFT code, on a shifted 2×2×2 mesh, with the ions' part from the harmonic modes at Γ. One soft mode can dominate that part in a cell.", "known_error": "These weren't themselves checked against measurements. In 356 oxide cells both constants were a median 2% above those of a method in VASP, whose static constant erred by about 25% against measured oxides. That one was 1.6 to 1.8 times too high for five of nine films with much La or Zr, and only 0.4 to 0.6 of the four highest measured constants, those of Nb₂O₅, SrTa₂O₆, LaLuO₃ and a bismuth borate.", "electronic_dielectric_constant": 4.11, "static_dielectric_constant": 20.6, "mean_born_charges_e": {"Hf": 4.8, "La": 4.32, "O": -2.34, "Si": 3.52, "Zr": 5.1}}, "run_times": ["r²SCAN+rVV10 relaxation, perturbation theory with a field and Allen–Feldman sums in our DFT code (103 atoms): 628 s on 16 vCPUs (AMD EPYC)."]}